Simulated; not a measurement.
{"formula": "Cu3In3Ta2S8", "space_group": "C2", "property": "effective masses", "method": {"name": "r²SCAN without spin–orbit coupling or phonons, as the bare bands' conductivity masses, averaged over each edge's carriers at 300 K", "program": "The DFT code and BoltzTraP2 26.3.1", "known_error": "In our tests against HSE06 with spin–orbit coupling, r²SCAN's mean masses were 8% off for the electrons of 12 semiconductors and 13% off for the holes of nine, which were mostly too light."}, "notes": ["A carrier's mass is the harmonic mean over directions.", "The distance to the next band is the least at one k-point, among the states within 0.1 eV of the edge.", "Spin–orbit coupling on its heavy atoms can change the masses markedly.", "Coordinates of k are in the reciprocal axes of the conventional cell.", "The remaining notes are on the crystal's structure and ground state.", "r²SCAN puts Cu's and Ag's filled d levels too high, so such a compound's gap is typically 0.6 to 1.1 eV too narrow, and can close."], "caution": "The crystal's structure or ground state is in some doubt; see the notes after the results.", "structure": {"cell": {"a": 19.455, "b": 5.546, "c": 7.604, "beta": 96.46}, "sites": [["Cu", "2a", 0, 0, 0], ["Cu", "4c", 0.124, 0.4968, 0.1747], ["In", "2b", 0, 0.7986, 0.5], ["In", "4c", 0.1872, 0.1371, 0.7357], ["Ta", "4c", 0.1299, -0.0037, 0.1904], ["S", "4c", 0.0373, 0.2306, 0.2476], ["S", "4c", 0.0946, 0.7682, 0.9437], ["S", "4c", 0.1612, 0.7358, 0.4177], ["S", "4c", 0.2154, 0.2492, 0.1205]], "relaxed_in": "r²SCAN", "starting_structure": "a calculated one from the Open Quantum Materials Database"}, "values": {"electron_mass_mₑ": 2.7, "electron_masses_by_direction_mₑ": {"along b": 1.4, "at 8° from the normal to the bc plane": 3.5, "at 8° from c": 8.1}, "electron_density_of_states_mass_mₑ": 3.2, "effective_density_of_conduction_states_at_300_K_per_cm3": 1.5e+20, "conduction_bottom_at": "Γ", "distance_to_the_next_conduction_band_eV": 0.03, "hole_mass_mₑ": 2.5, "hole_masses_by_direction_mₑ": {"along b": 1.0, "normal to the ab plane": 7.3, "along a": 18}, "hole_density_of_states_mass_mₑ": 3.9, "effective_density_of_valence_states_at_300_K_per_cm3": 2e+20, "valence_top_at": "zone-boundary point k = (0.5, 0.5, 0)", "distance_to_the_next_valence_band_eV": 0.17}, "ground_state": {"method": "r²SCAN", "program": "dft", "energy_above_hull_meV_per_atom": 116, "magnetic_order": "none"}, "notes_on_the_results": {"notes": ["The remaining notes are on the crystal's structure and ground state.", "The crystal's relaxation moved far from the starting structure."]}, "run_times": {"this_property": ["r²SCAN single point with band energies, 5 runs (16 atoms, 24 k-points): from 12 s (bands at 43 k-points) to 55 s (bands at 320 k-points) on 16 vCPUs (AMD EPYC), summing to 3.3 min.", "BoltzTraP2, band interpolation and Boltzmann transport (16 atoms, 8 bands, 560 irreducible k-points): 6 s on 4 vCPUs (AMD EPYC).", "Together these used 53 vCPU-minutes."]}}